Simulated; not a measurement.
{"what": "Modifying a surface, as before an etch: O replaced by S, on bare anatase TiO₂(101)", "coverage": "1 exchange in the cell, which is 0.9 per nm², or 1/6 for each (1×1) cell of the unreconstructed face", "series": "The coverage changes, through 1, 2, 3, 4, 6 and 9 in the cell.", "method": "Plane-wave PAW DFT in our DFT code, with a smooth cutoff centred on 570 eV, a Γ-centred 2×2 mesh, a dipole correction, and Gaussian smearing of 0.02 eV, extrapolated to zero. Slabs and gases were relaxed in r²SCAN+rVV10. RPBE, rev-vdW-DF2 and HSE06 are single points on the r²SCAN+rVV10 structures and lattice, and of those only rev-vdW-DF2 has dispersion. The cell keeps the untreated lattice, so a modified layer can be strained. Energies have no zero-point, thermal or spin–orbit terms, and none is a barrier. Each slab's energy had a search for lower electronic states, spin-polarised ones included (a lighter one in HSE06). Each gas is the lowest of a few shapes, in each functional's own lowest spin, which needn't be the measured ground state.", "starting_surface": "Ti₄₈O₉₆, over 116.0 Å². The slab was cut from the bulk crystal, with 4 corrugated layers, of which the lowest is held. Its back is bare and relaxed.", "search": "Basin hopping with short anneals, on the learned potentials PET-MAD-XS and PET-MAD-S (1.6), which have no spin, tried 6,354 structures, with the added atoms on the surface, in its bonds and beneath it. The surface's own atoms could move, but none was added or lost beyond the exchange, which fixes only the net composition. A structure didn't count if a molecule had come off, if two like added atoms had bonded, if one lay among the held atoms, or if it stood over 6 Å above the starting top. DFT calculated 3 of them and relaxed 2, with PET-MAD-S choosing the optimiser's steps. The lowest in this cell needn't be the real surface's form, nor one that it can reach.", "known_errors": "This surface's values haven't been checked against measurements. On elemental metals, r²SCAN+rVV10 overbound 14 measured adatoms by a mean 12% of their bonds (0.41 eV), and RPBE erred by 5%. Against nine measured enthalpies of reactions among main-group gases, the bare electronic energies were off by a mean 2% (0.16 eV) in r²SCAN+rVV10, 8% in RPBE, 5% in rev-vdW-DF2 and 2% in HSE06. Against four of tungsten's fluorides, which also lack spin–orbit coupling, r²SCAN+rVV10 overbound by a mean 7% (0.9 eV). Removal energies haven't been checked against measurements, and aren't etch rates. They can jump by several eV between coverages, with how well the hole heals. Of about 1,600 whose remaining atoms another calculation also reached, a fifth were over 10% lower with the rest in its lowest known form. RPBE's removal energies can be far below the others'. In one test each on Si, TiN and HfO₂, relaxing the slabs in RPBE at its own volume raised them by 1, 5 and 19% (up to 0.65 eV), which closed under a fifth of that difference. A second search, twice as hard and from another seed, ended over 0.05 eV a cell above or below the first in 3 of 78 plain overlayers, and in 33 of 76 rebuilt layers. Those 33 differed by a median 3% of the mean reaction energy (0.04 eV), and four by over 10%. On the same structures and one k-point, VASP differed from our DFT code by a mean 0.7% in both 173 reaction energies (0.01 eV) and 100 removal energies (0.03 eV).", "lowest_structure_in_r²SCAN+rVV10": "The added atoms lie on the surface, and break none of its back bonds.", "reaction_energies_eV (negative is downhill)": [{"reaction": "O(surface) + H₂S(g) → S(surface) + H₂O(g)", "mean_from_the_starting_surface": {"r²SCAN+rVV10": 0.22, "RPBE": 0.37, "rev-vdW-DF2": 0.23, "HSE06": 0.23}, "methods_on_its_sign": "they agree"}, {"reaction": "O(surface) + 1/2 S₂(g) → S(surface) + 1/2 O₂(g)", "mean_from_the_starting_surface": {"r²SCAN+rVV10": 1.88, "RPBE": 1.97, "rev-vdW-DF2": 1.89, "HSE06": 1.9}, "methods_on_its_sign": "they agree"}], "the_modified_layer": {"about": "All in r²SCAN+rVV10, as means over each group. For the surface's own atoms, two numbers are the values before and after the modification. Bonds are judged by distance. A back bond joins two of the starting surface's atoms, other than H and terminal groups, and counts as broken once it's 25% longer or another atom has gone into it. ICOHP (more negative for a stronger covalent bond, and not a bond energy) and the bond order ICOBI come from our DFT code's own, still provisional projection, and compare only between bonds of the same elements. Bader's charges are left out where their basins are in doubt. Löwdin's depend on the projection, and show only trends.", "added_atoms": [{"atoms": "1 S, bonded to 2 Ti", "height_over_those_Å": 1.75, "Bader_charge_e": -0.86, "Löwdin_charge_e": -0.41, "S–Ti": {"length_Å": 2.311, "range_Å": [2.25, 2.37], "ICOHP_eV": -4.27, "ICOBI": 1.03}}], "lowest_and_highest_added_atom_over_the_starting_top_Å": [0.6, 0.6], "mean_distance_to_the_nearest_like_added_atom_Å": {"S": 10.25}, "the_surface's_atoms": [{"atoms": "2 Ti, bonded to 1 S of the added atoms", "rise_Å": -0.01, "Bader_charge_e": [2.31, 2.22], "change_of_Löwdin_charge_e": -0.13, "back_bonds_an_atom": {"before": 5.5, "kept": 4.5, "lost_in_the_exchange": 1.0}, "kept_back_bonds": {"to": "O", "length_Å": [1.971, 1.955], "ICOHP_eV": [-4.08, -4.2], "ICOBI": [0.606, 0.621]}}], "broken_back_bonds_in_the_cell": 0}, "levels_eV": {"about": "The edges are the highest filled and lowest empty levels on the mesh, from the vacuum over the top face. The whole slab's are often states of its untreated back, so the upper half's take only levels with a third or more of their weight above about the starting slab's middle, and can jump by 1 eV or more as a level crosses that share. They are a thin slab's, which may be surface states, and aren't the bulk's ionisation energy or electron affinity.", "edges": {"r²SCAN+rVV10": {"before": {"whole_slab": [-7.74, -5.0], "upper_half": [-7.74, -5.0]}, "after": {"whole_slab": [-6.89, -5.17], "upper_half": [-6.89, -5.17]}}, "HSE06": {"before": {"whole_slab": [-8.47, -4.59], "upper_half": [-8.47, -4.59]}, "after": {"whole_slab": [-7.32, -4.76], "upper_half": [-7.32, -4.76]}}}, "rise_of_the_vacuum_level_over_the_held_atoms'_potential": {"r²SCAN+rVV10": 0.18, "RPBE": 0.18, "rev-vdW-DF2": 0.14, "HSE06": 0.18}}, "other_structures": {"others_that_r²SCAN+rVV10_relaxed_to_within_0.01_to_0.2_eV_a_cell": 0, "some_with_other_sites_or_bonds (which needn't be the next lowest)": [{"r²SCAN+rVV10_energy_above_this_one_eV_a_cell": 0.39, "added_atoms": "1 S bonded to 3 Ti. Broken bonds of the surface's own: 0."}]}, "structure": {"about": "Relaxed in r²SCAN+rVV10, in Cartesian Å, and without its 102 deepest atoms.", "cell": [[11.325, 0.0, 0.0], [0.0, 10.247, 0.0], [0.0, 0.0, 32.0]], "added": ["S 7.55 7.78 15.40"], "others": ["O 5.63 2.61 14.80", "O 9.46 2.61 14.80", "O 1.89 2.60 14.80", "O 3.79 7.73 14.79", "O 11.31 7.73 14.79", "O 0.01 0.50 14.16", "O 3.76 0.50 14.16", "O 1.89 5.62 14.16", "O 7.55 0.55 14.12", "O 9.46 5.61 14.10", "O 5.64 5.61 14.10", "Ti 7.55 6.08 13.94", "Ti 5.64 1.02 13.93", "Ti 9.46 1.02 13.93", "Ti 1.89 1.01 13.93", "Ti 3.77 6.13 13.91", "Ti 0.01 6.13 13.91", "O 7.55 4.15 13.42", "O 1.89 9.29 13.39", "Ti 1.89 3.77 13.39", "Ti 11.32 8.91 13.39", "Ti 3.77 8.91 13.39", "Ti 5.64 3.79 13.38", "Ti 9.45 3.79 13.38", "O 0.01 4.16 13.37", "O 3.76 4.16 13.37", "O 9.44 9.32 13.37", "O 5.65 9.32 13.37", "Ti 7.55 9.00 13.36", "O 7.55 7.15 12.51", "O 1.89 1.95 12.42", "O 5.64 1.96 12.42", "O 9.46 1.96 12.42", "O 3.75 7.08 12.42", "O 0.03 7.08 12.42", "O 7.55 9.35 11.36", "O 5.67 4.21 11.35", "O 9.43 4.21 11.35", "O 0.00 9.34 11.34", "O 3.77 9.34 11.34", "O 1.89 4.21 11.34"]}, "run_times": ["r²SCAN+rVV10 relaxation of the starting surface in our DFT code, with other functionals' single points (144 atoms): 764 s on 16 vCPUs (AMD EPYC).", "r²SCAN+rVV10 relaxations of a gas in our DFT code, with other functionals' single points, 4 runs (2 to 3 atoms): 143 to 800 s each on 8 vCPUs (AMD EPYC).", "relaxations with the treatment undone, on the learned potential PET-MAD-S (1.6): 205 s on 16 vCPUs (Intel Xeon).", "HSE06 single points in our DFT code, from r²SCAN+rVV10's states (144 atoms): 64 s on one H100.", "basin hopping on the learned potentials PET-MAD-XS and PET-MAD-S (1.6), 2 runs (144 atoms): 1,556 to 1,651 s each on 16 vCPUs (AMD EPYC, Intel Xeon).", "r²SCAN+rVV10 relaxations of a coverage's candidates in our DFT code, with other functionals' single points (144 atoms): 2,181 s on 16 vCPUs (Intel Xeon 6975P-C).", "HSE06 single points in our DFT code, from r²SCAN+rVV10's states (144 atoms): 2,190 s on 32 vCPUs (Intel Xeon)."]}